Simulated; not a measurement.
{"material": "amorphous SiO₂/largely crystalline HfO₂ with an oxide layer of 75% Al and 25% Sr", "family": "dipole layers between amorphous silica and largely crystalline hafnia", "design": {"dopant": "Al", "codopant": "Sr", "share": 25}, "added_cations_1e14_per_cm2": {"Al": 5.44, "Sr": 1.81}, "method": "Learned potentials made this structure. NEP89 quenched the two films, and PET-MAD relaxed them, and then, with every mass set to 25 u, melted the middle of the stack at 5000 K, held it at 3200 K for 4.5 ps, cooled it to 1400 K in 9 ps and then to 100 K, and relaxed it. r²SCAN at 500 eV (PAW, Γ point, dipole correction) then relaxed it for up to 12 steps, towards 0.12 eV/Å. Atoms tagged 0 stayed where the potentials put them, and those tagged 2 moved as one body. The undoped stacks' and crystalline oxides' values were calculated beforehand in the DFT code, with the same PAW files. A threshold shift is the vacuum step of a blank, which is the same stack with a layer of HfO₂, less this stack's.", "check_against_measurements": "This method missed its check: for six elements, differences between mean shifts were 0.32 V off, where 0.25 was allowed and predicting no change gives 0.44. That supports a large change's direction, and not its size. The other quantities are unchecked. Measured with Al alone, in other stacks: +40 mV for each 10¹⁴/cm² (Suarez-Segovia et al., IEEE Electron Device Letters), and +0.12 V for 0.56 nm of its oxide (Zheng et al., IEEE Transactions on Electron Devices, 2022). Measured with Sr alone, in other stacks: the most negative of five caps of unknown dose (Kirsch et al., Applied Physics Letters, 2008), whose shifts were 0.25 to 0.6 V in size (Sivasubramani et al., VLSI Symposium 2007).", "limits": "There is no silicon channel, gate metal or fixed charge, and the layer was put at the interface by hand. The potentials have no explicit long-range electrostatics. PET-MAD's energies favour large dipoles more than r²SCAN's do, so it probably exaggerates differences between layers. The slab's free faces can set its gap. The melt's height is fixed by an assumed volume for each oxide, which the added thickness mostly repeats.", "note": "This is one small glass. Its step scatters from glass to glass by 0.6 to 1.2 V, depending on the layer, so only the mean of many is a prediction. A state's shares are as the DFT code divides it among the atoms, and another division would give other shares.", "zero_of_the_shifts": "The blank only adds HfO₂ to HfO₂, which should shift nothing, yet its vacuum step lies 0.26 ± 0.05 V from that of the stack with no layer, for an unknown cause. So the zero of these shifts is unsure by about that much, and those from the blank were mostly more negative than the measured ones. This layer's mean shift is negative from the blank and positive from the stack with no layer, so the calculation doesn't show which way it moves a threshold.", "threshold_shift_of_all_cells_V": {"mean": -0.218, "standard_error": 0.081, "cells": 128, "mean_from_the_stack_with_no_layer": 0.046}, "r2SCAN": {"vacuum_step_hafnia_less_silica_eV": -2.183, "slab_gap_eV": 4.015, "highest_filled_state_shares": {"Si": 0.03, "O": 0.96, "Hf": 0.0, "Al": 0.01, "Sr": 0.0}, "lowest_empty_state_shares": {"Si": 0.0, "O": 0.49, "Hf": 0.5, "Al": 0.01, "Sr": 0.0}, "threshold_shift_V": 0.4, "largest_force_left_eV_per_angstrom": 0.095, "dopants": {"Al": {"effective_coordination_number": 4.08, "oxygen_bond_angstrom": 1.784, "share_of_its_oxygens_on_Si": 0.36, "share_of_its_oxygens_on_Hf": 0.64}, "Sr": {"effective_coordination_number": 6.33, "oxygen_bond_angstrom": 2.669, "share_of_its_oxygens_on_Si": 0.79, "share_of_its_oxygens_on_Hf": 0.36}}, "Si_O_Si_bridges": 42, "oxygens_on_one_Si": 13, "O_O_bonds": 0}, "structure_from_the_learned_potentials": {"cell_angstrom": [10.5, 10.5, 29.0], "elements": "Si Si Si O O Si O Si O O O O O Si O Si O Si O O O Si O O Si O O O O O Si Si Si O Si Si O Si O O O O Si O Si O O O O O Si Si O O O Si Si O O O Si O O Si O O O O O O O O O O Hf O Hf Hf Hf O O Hf O O O O O O Hf Hf O Hf Hf O O Hf Hf O O Hf Hf Hf O O O Hf O Hf O Hf Hf O O O O O Hf O O Hf O O O O O O O O O O Hf O O O O O Hf O O Hf O O O Hf O O Al Al O Al O Al O O Al O O O Sr Sr O Al O", "tags": "0111111110000101010111011111001000110011111001111100000000010000100101112111222211211221122121221212212121112212111211221111212112112221212222211111111111111111111", "positions_angstrom": [[6.223, 4.49, 6.68], [6.242, 4.258, 9.813], [8.483, 2.316, 10.493], [2.464, 3.063, 10.929], [7.822, 7.777, 10.796], [1.992, 4.629, 10.778], [1.066, 4.902, 9.498], [3.081, 5.816, 12.517], [3.028, 3.134, 19.467], [4.187, 0.811, 6.029], [7.568, 8.087, 6.131], [6.368, 3.982, 8.208], [7.666, 4.291, 5.932], [4.328, 3.343, 13.981], [9.73, 7.758, 7.612], [4.732, 9.575, 14.719], [4.166, 2.169, 8.224], [9.918, 0.507, 12.345], [9.373, 4.705, 7.866], [9.1, 1.912, 12.053], [6.528, 1.887, 18.394], [1.931, 8.711, 16.103], [4.89, 8.663, 6.484], [8.759, 9.801, 12.393], [8.929, 8.25, 11.858], [5.26, 8.201, 10.976], [6.258, 5.818, 10.161], [7.349, 0.876, 10.715], [3.679, 10.112, 8.323], [10.27, 10.38, 7.34], [7.621, 0.363, 9.189], [9.988, 9.17, 8.354], [6.169, 7.696, 6.94], [6.127, 0.39, 8.505], [6.373, 7.438, 10.129], [3.983, 2.527, 11.135], [9.416, 6.224, 5.583], [9.2, 7.764, 6.077], [9.771, 3.393, 10.258], [2.171, 7.62, 17.391], [3.321, 7.283, 13.006], [3.268, 5.642, 10.868], [1.038, 9.202, 10.621], [8.571, 9.499, 9.031], [10.389, 3.931, 8.879], [5.349, 0.499, 15.294], [8.553, 1.69, 8.916], [7.384, 3.527, 10.733], [10.431, 8.11, 11.237], [8.659, 7.306, 13.144], [9.216, 4.729, 6.236], [3.746, 9.859, 6.703], [6.428, 7.874, 8.564], [5.076, 3.48, 6.074], [2.205, 9.547, 6.162], [0.645, 10.102, 6.007], [0.906, 2.618, 6.337], [0.977, 9.071, 8.974], [0.717, 1.18, 5.535], [4.906, 3.584, 10.379], [3.995, 2.358, 6.603], [5.842, 6.102, 6.642], [2.51, 2.918, 6.211], [4.596, 0.791, 8.986], [4.299, 1.035, 10.545], [0.59, 2.769, 7.957], [10.373, 3.712, 5.66], [2.511, 9.064, 11.098], [10.183, 8.895, 5.311], [1.485, 5.12, 12.324], [0.155, 0.571, 13.75], [4.435, 2.318, 12.69], [9.839, 4.53, 21.866], [8.194, 0.447, 20.042], [9.955, 7.001, 16.233], [9.618, 5.263, 15.382], [1.09, 0.395, 22.159], [6.339, 8.304, 23.256], [2.835, 3.057, 23.259], [6.339, 9.778, 21.867], [3.135, 3.04, 14.978], [10.215, 0.896, 15.67], [6.338, 1.805, 21.674], [1.233, 5.706, 19.981], [3.332, 9.599, 19.007], [4.587, 1.76, 23.631], [1.089, 1.766, 23.632], [0.232, 2.776, 15.694], [5.047, 3.081, 19.234], [9.839, 3.059, 23.259], [2.84, 9.78, 21.873], [9.922, 6.851, 19.488], [6.336, 3.056, 23.258], [6.784, 6.498, 17.408], [1.089, 7.014, 23.632], [9.842, 8.308, 23.26], [6.449, 0.03, 19.223], [2.839, 1.808, 21.673], [9.331, 1.529, 17.545], [4.589, 0.394, 22.158], [4.586, 5.642, 22.152], [6.147, 4.978, 15.988], [6.342, 7.054, 21.669], [5.209, 4.896, 19.904], [8.085, 1.761, 23.63], [9.812, 1.577, 19.454], [6.582, 8.509, 19.068], [2.747, 0.984, 19.171], [8.09, 7.011, 23.625], [1.088, 5.647, 22.156], [6.232, 6.553, 19.329], [1.085, 4.208, 23.685], [4.095, 6.77, 18.786], [2.653, 1.646, 17.382], [6.967, 5.774, 14.436], [4.587, 4.202, 23.68], [9.637, 3.838, 16.917], [4.398, 5.853, 16.005], [9.845, 1.81, 21.675], [2.84, 8.306, 23.258], [0.938, 0.619, 19.944], [3.416, 9.095, 15.564], [10.169, 5.672, 17.808], [7.661, 3.594, 16.651], [8.087, 4.203, 23.681], [8.087, 5.969, 20.001], [9.841, 9.78, 21.872], [0.976, 9.974, 16.451], [0.72, 8.322, 19.749], [6.338, 4.527, 21.866], [2.591, 7.934, 19.582], [4.705, 0.993, 19.942], [4.59, 7.009, 23.625], [2.838, 7.057, 21.672], [9.85, 7.06, 21.672], [6.992, 10.14, 17.292], [8.088, 5.642, 22.154], [2.335, 4.676, 17.432], [2.836, 4.53, 21.87], [8.089, 0.392, 22.159], [4.591, 9.45, 23.683], [8.087, 9.452, 23.684], [1.091, 9.456, 23.689], [6.774, 1.564, 16.314], [5.968, 8.519, 14.628], [4.825, 3.474, 17.304], [7.324, 7.463, 14.355], [3.315, 6.203, 17.265], [5.782, 3.225, 14.752], [7.509, 8.361, 17.357], [0.376, 0.148, 11.083], [3.135, 3.182, 16.687], [8.228, 1.071, 15.105], [9.148, 8.006, 18.021], [1.672, 4.257, 19.051], [8.283, 8.025, 15.729], [4.398, 9.855, 13.153], [0.99, 7.72, 15.21], [9.333, 4.818, 13.039], [6.549, 0.739, 12.956], [4.064, 4.781, 13.271], [3.895, 8.61, 11.999], [0.145, 3.337, 18.885]]}, "structure_after_r2SCAN": {"cell_angstrom": [10.5, 10.5, 29.0], "elements": "Si Si Si O O Si O Si O O O O O Si O Si O Si O O O Si O O Si O O O O O Si Si Si O Si Si O Si O O O O Si O Si O O O O O Si Si O O O Si Si O O O Si O O Si O O O O O O O O O O Hf O Hf Hf Hf O O Hf O O O O O O Hf Hf O Hf Hf O O Hf Hf O O Hf Hf Hf O O O Hf O Hf O Hf Hf O O O O O Hf O O Hf O O O O O O O O O O Hf O O O O O Hf O O Hf O O O Hf O O Al Al O Al O Al O O Al O O O Sr Sr O Al O", "tags": "0111111110000101010111011111001000110011111001111100000000010000100101112111222211211221122121221212212121112212111211221111212112112221212222211111111111111111111", "positions_angstrom": [[6.223, 4.49, 6.68], [6.263, 4.234, 9.816], [8.505, 2.278, 10.507], [2.445, 3.037, 10.834], [7.824, 7.758, 10.806], [1.996, 4.609, 10.732], [1.061, 4.923, 9.47], [3.032, 5.754, 12.528], [3.328, 2.436, 19.481], [4.187, 0.811, 6.029], [7.568, 8.087, 6.131], [6.368, 3.982, 8.208], [7.666, 4.291, 5.932], [4.332, 3.238, 13.942], [9.73, 7.758, 7.612], [5.006, 9.204, 14.796], [4.166, 2.169, 8.224], [9.954, 0.418, 12.325], [9.373, 4.705, 7.866], [9.157, 1.855, 12.079], [6.983, 1.278, 18.607], [2.244, 8.109, 16.103], [4.89, 8.663, 6.484], [8.794, 9.725, 12.393], [8.975, 8.182, 11.841], [5.244, 8.149, 10.956], [6.281, 5.792, 10.17], [7.369, 0.852, 10.743], [3.679, 10.112, 8.323], [10.27, 10.38, 7.34], [7.619, 0.355, 9.2], [9.988, 9.17, 8.354], [6.169, 7.696, 6.94], [6.127, 0.39, 8.505], [6.382, 7.412, 10.122], [3.955, 2.498, 11.084], [9.416, 6.224, 5.583], [9.2, 7.764, 6.077], [9.793, 3.375, 10.271], [2.528, 7.035, 17.409], [3.301, 7.221, 13.0], [3.285, 5.592, 10.888], [1.07, 9.189, 10.61], [8.571, 9.499, 9.031], [10.389, 3.931, 8.879], [5.688, 0.072, 15.46], [8.554, 1.678, 8.93], [7.411, 3.5, 10.734], [10.472, 8.077, 11.208], [8.798, 7.167, 13.092], [9.216, 4.729, 6.236], [3.746, 9.859, 6.703], [6.428, 7.874, 8.564], [5.076, 3.48, 6.074], [2.205, 9.547, 6.162], [0.645, 10.102, 6.007], [0.906, 2.618, 6.337], [0.977, 9.071, 8.974], [0.717, 1.18, 5.535], [4.931, 3.55, 10.391], [3.995, 2.358, 6.603], [5.842, 6.102, 6.642], [2.51, 2.918, 6.211], [4.596, 0.791, 8.986], [4.284, 0.998, 10.536], [0.59, 2.769, 7.957], [10.373, 3.712, 5.66], [2.531, 9.089, 11.161], [10.183, 8.895, 5.311], [1.45, 5.071, 12.274], [0.33, 0.353, 13.663], [4.332, 2.246, 12.636], [10.172, 3.784, 21.882], [8.563, -0.315, 20.082], [10.264, 6.438, 16.27], [9.863, 4.726, 15.392], [1.423, -0.351, 22.175], [6.672, 7.557, 23.272], [3.168, 2.311, 23.274], [6.672, 9.031, 21.882], [3.314, 2.705, 15.029], [10.51, 0.336, 15.618], [6.672, 1.059, 21.689], [1.527, 4.964, 20.022], [3.683, 8.958, 19.075], [4.92, 1.014, 23.647], [1.422, 1.019, 23.647], [0.565, 2.192, 15.822], [5.378, 2.41, 19.241], [10.172, 2.313, 23.274], [3.173, 9.034, 21.888], [10.258, 6.158, 19.52], [6.669, 2.31, 23.274], [7.156, 5.883, 17.449], [1.422, 6.267, 23.648], [10.175, 7.562, 23.276], [6.765, -0.632, 19.342], [3.172, 1.061, 21.689], [9.522, 0.835, 17.53], [4.922, -0.353, 22.174], [4.92, 4.896, 22.167], [6.513, 4.436, 15.876], [6.675, 6.308, 21.685], [5.521, 4.226, 19.924], [8.418, 1.014, 23.645], [10.096, 0.898, 19.432], [6.912, 7.841, 19.173], [3.046, 0.342, 19.149], [8.423, 6.264, 23.641], [1.421, 4.901, 22.171], [6.569, 5.88, 19.356], [1.418, 3.461, 23.7], [4.443, 6.14, 18.821], [2.922, 0.999, 17.359], [7.334, 5.419, 14.425], [4.92, 3.456, 23.695], [9.917, 3.29, 16.891], [4.775, 5.273, 16.074], [10.178, 1.064, 21.69], [3.173, 7.56, 23.274], [1.237, -0.044, 19.911], [3.702, 8.643, 15.632], [10.548, 5.06, 17.799], [7.932, 2.971, 16.577], [8.42, 3.457, 23.696], [8.422, 5.237, 20.022], [10.174, 9.034, 21.887], [1.189, 9.32, 16.387], [1.076, 7.61, 19.812], [6.671, 3.781, 21.882], [2.95, 7.292, 19.624], [5.013, 0.351, 19.941], [4.923, 6.262, 23.641], [3.171, 6.311, 21.687], [10.182, 6.313, 21.688], [7.309, 9.478, 17.421], [8.421, 4.896, 22.17], [2.725, 4.048, 17.506], [3.169, 3.784, 21.885], [8.422, -0.354, 22.174], [4.924, 8.704, 23.699], [8.42, 8.706, 23.7], [1.424, 8.71, 23.704], [7.252, 0.873, 16.527], [6.184, 8.104, 14.665], [5.19, 2.705, 17.302], [7.582, 7.141, 14.393], [3.652, 5.589, 17.302], [5.874, 3.079, 14.463], [7.837, 7.71, 17.458], [0.361, 0.127, 11.016], [3.477, 2.542, 16.713], [8.532, 0.479, 15.115], [9.475, 7.352, 18.096], [1.977, 3.56, 19.046], [8.592, 7.517, 15.801], [4.599, 9.638, 13.277], [1.34, 7.053, 15.232], [9.424, 4.635, 12.92], [6.522, 0.773, 13.009], [3.907, 4.692, 13.367], [3.924, 8.55, 12.026], [0.429, 2.659, 18.857]]}, "run_times": ["melt and quench of 2 cells with the learned potential PET-MAD, 64 runs (163 atoms): 3,071 to 5,896 s each on 4 vCPUs (AMD EPYC, Intel Xeon).", "r²SCAN relaxation, 128 runs (163 atoms): 116 to 960 s each on 16 vCPUs (AMD EPYC, Intel Xeon).", "HSE06 single point, 4 runs (163 atoms): 497 to 855 s each on 16 vCPUs (AMD EPYC, Intel Xeon)."]}